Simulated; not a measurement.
{"formula": "C15H17N3O3S", "space_group": "P-1", "property": "spin–orbit splittings at the band edges", "method": {"name": "r²SCAN with spin–orbit coupling", "program": "dft", "known_error": "In our tests on 11 semiconductors with no atom heavier than tellurium, r²SCAN's split-off energies were typically 5% under the measured ones (in Carrier and Wei, arXiv:cond-mat/0403409), while its gaps are usually too narrow, and its spin splittings have had only one test against measurement (Sakano et al., arXiv:1205.3005)."}, "notes": ["The bands, and so the gap, were made self-consistent with spin–orbit coupling, with no atom moved.", "The crystal has an inversion, which with time reversal keeps every level twofold, so no band's spins are split.", "Coordinates of k are in the reciprocal axes of the conventional cell.", "The remaining notes are on the crystal's structure and ground state.", "In a crystal of molecules, the gap in r²SCAN+rVV10 was typically 35 to 45% narrower than by G₀W₀ in our tests."], "values": {"r²SCAN_gap_without_the_coupling_eV": 2.09, "r²SCAN_gap_with_the_coupling_eV": 2.09, "valence_top_at": "zone-boundary point k = (0.5, 0, 0)", "conduction_bottom_at": "Γ", "valence_spin_splitting_meV": 0, "valence_spin_splitting_coefficient_α_eV_Å": 0, "conduction_spin_splitting_meV": 0, "conduction_spin_splitting_coefficient_α_eV_Å": 0}, "structure": {"cell": {"a": 7.512, "b": 7.816, "c": 13.033, "alpha": 87.01, "beta": 87.03, "gamma": 67.58}, "sites": [["C", "2i", 0.0065, 0.3588, 0.4024], ["C", "2i", 0.0196, 0.7986, 0.3069], ["C", "2i", 0.0478, 0.6926, 0.2198], ["C", "2i", 0.0524, 0.1459, 0.1506], ["C", "2i", 0.0755, 0.6794, 0.6933], ["C", "2i", 0.1146, 0.2841, 0.8378], ["C", "2i", 0.1696, 0.7879, 0.3681], ["C", "2i", 0.2363, 0.5669, 0.1968], ["C", "2i", 0.2972, 0.1653, 0.8107], ["C", "2i", 0.3251, 0.0568, 0.7186], ["C", "2i", 0.3546, 0.6636, 0.3424], ["C", "2i", 0.387, 0.5506, 0.257], ["C", "2i", 0.4424, 0.2788, 0.9546], ["C", "2i", 0.4621, 0.1464, 0.8718], ["C", "2i", 0.4821, 0.7493, 0.4853], ["H", "2i", 0.0879, 0.2307, 0.4452], ["H", "2i", 0.1102, 0.5557, 0.5472], ["H", "2i", 0.1024, 0.432, 0.3828], ["H", "2i", 0.0907, 0.3644, 0.9062], ["H", "2i", 0.1395, 0.8751, 0.4336], ["H", "2i", 0.1599, 0.5498, 0.7336], ["H", "2i", 0.1734, 0.7513, 0.6743], ["H", "2i", 0.1984, 0.9578, 0.0401], ["H", "2i", 0.2185, 0.1564, 0.263], ["H", "2i", 0.2608, 0.4814, 0.1306], ["H", "2i", 0.3284, 0.4135, 0.9396], ["H", "2i", 0.4143, 0.2238, 0.0299], ["H", "2i", 0.3883, 0.7142, 0.542], ["H", "2i", 0.3765, 0.2879, 0.4832], ["H", "2i", 0.4231, 0.8971, 0.4652], ["H", "2i", 0.4239, 0.6981, 0.0414], ["H", "2i", 0.4687, 0.5475, 0.7608], ["O", "2i", 0.1599, 0.0839, 0.6646], ["O", "2i", 0.4722, 0.9478, 0.6806], ["O", "2i", 0.489, 0.3577, 0.6045], ["N", "2i", 0.0798, 0.2074, 0.2395], ["N", "2i", 0.2148, 0.0239, 0.1032], ["N", "2i", 0.3794, 0.9883, 0.1518], ["S", "2i", 0.1652, 0.7896, 0.9015]], "relaxed_in": "r²SCAN+rVV10", "starting_structure": "a measured one from the Crystallography Open Database"}, "ground_state": {"method": "r²SCAN+rVV10", "program": "dft", "energy_above_hull_meV_per_atom": 220, "magnetic_order": "none"}, "notes_on_the_results": {"notes": ["Without the coupling, neither edge is a threefold level that lies clear of the other bands, so no split-off energy is given.", "The remaining notes are on the crystal's structure and ground state.", "Its volume ends 7% smaller than in the measured structure from which it began. The calculation leaves out thermal and zero-point expansion."]}, "run_times": {"this_property": ["r²SCAN single point, 2 runs (78 atoms): 7 s (18 k-points) and 21 s (60 k-points) on 16 vCPUs (AMD EPYC).", "r²SCAN single point with band energies, 3 runs (78 atoms, 18 k-points): from 20 s (bands at 30 k-points) to 45 s (bands at 44 k-points) on 16 vCPUs, summing to 96 s.", "r²SCAN+SOC single point with band energies (78 atoms, 18 k-points, with a search for the band edges over many further k-points): 97 s on 16 vCPUs (AMD EPYC).", "Together these used 59 vCPU-minutes."]}}